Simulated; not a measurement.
{"formula": "RbMnCl2F", "space_group": "P4/mmm", "property": "orbital make-up of the electronic states", "method": {"name": "r²SCAN+U (U = 1.7 eV on Mn), with Löwdin's projections of the states", "program": "our DFT code", "known_error": "In our tests on eleven compounds of Cr to Ni, VASP's U, which acts on other orbitals than our DFT code's, gave the d states 1 to 9 points more of the valence edge, in one made the lowest empty state another band's, and moved the d states' centre up by up to 0.4 eV and the anion's p down by up to 0.6 in the five where those were compared, while another choice of orbitals often changes a share by 10 to 60% of itself."}, "notes": ["Our DFT code projects the states on free atoms' orbitals, made orthogonal by Löwdin's method, and our own script averages over energy, so counts and shares are approximate.", "A shell's centre is the mean energy of the middle 80% of its filled states, over all its element's atoms, and its marks are the means around their 10% and 90% points. Its count includes its share of the bonds, so a formally empty shell has one too.", "What a shell has below the lowest energy that is counted, as in the 2s bands of N, O and F, is left out, so its count can be short.", "Energies are from the valence-band top, and states are counted down to −12 eV, or −17 for Rb 4p. A shell may have gaps between its marks, so its centre is a mean and needn't be a level. Weight in a distant band can pull a mark far out, and the centre too.", "The U lowers the filled states of the shell that it acts on and raises the empty ones, so these figures depend on its size.", "The shares of the highest filled and the lowest empty state are means over any states that are degenerate with them. Those within 0.3 eV can differ, since a flatter band nearby can outweigh that state.", "These states are calculated without spin–orbit coupling, which would split Rb 4p.", "The remaining notes are on the crystal's structure and ground state.", "In our tests on five chlorides and bromides, the gap in r²SCAN with a U was up to 1.5 eV too narrow. We have tested no fluoride, whose gap may be several eV too narrow.", "r²SCAN+U can choose the wrong magnetic order, or give one to a crystal that really has none."], "caution": "Some of these results are doubtful; see the notes after them.", "values": {"filled_shells": {"Rb 4p": {"electrons_per_atom": 6.0, "centre_eV": -9.0, "lower_mark_eV": -9.1, "upper_mark_eV": -8.9}, "Mn 3d": {"electrons_per_atom": 5.2, "centre_eV": -2.12, "lower_mark_eV": -3.9, "upper_mark_eV": -0.3}, "Cl 3p": {"electrons_per_atom": 5.7, "centre_eV": -1.92, "lower_mark_eV": -3.6, "upper_mark_eV": -0.9}, "F 2p": {"electrons_per_atom": 5.8, "centre_eV": -3.28, "lower_mark_eV": -4.9, "upper_mark_eV": -1.4}}, "shares_within_0.3_eV_of_the_valence_band_top_percent": {"Mn 3d": 59, "Cl 3p": 20, "F 2p": 18, "the rest": 3}, "shares_within_0.3_eV_of_the_conduction_band_bottom_percent": {"Mn 3d": 33, "Cl 3p": 2, "F 2p": 1, "the rest": 65}, "shares_of_the_highest_filled_state_percent": {"Mn 3d": 56, "F 2p": 21, "Cl 3p": 20, "the rest": 3}, "shares_of_the_lowest_empty_state_percent": {"Mn 3d": 2, "F 2p": 1, "the rest": 96}}, "structure": {"cell": {"a": 5.211, "c": 4.121}, "sites": [["Rb", "1a", 0, 0, 0], ["Mn", "1d", 0.5, 0.5, 0.5], ["Cl", "2e", 0, 0.5, 0.5], ["F", "1c", 0.5, 0.5, 0]], "relaxed_in": "r²SCAN+U (U = 1.7 eV on Mn)", "starting_structure": "a calculated one from the Alexandria database"}, "ground_state": {"method": "r²SCAN+U", "program": "our DFT code", "energy_above_hull_meV_per_atom": 14, "magnetic_order": "antiferromagnetic"}, "notes_on_the_results": {"notes": ["The highest energy at which Rb 4p holds most of the states is −8.89 eV, and the next band begins 3.40 eV above that.", "The rest of the states lies in shells that aren't named, such as most elements' outer s, or in no orbital, as between the atoms. At the conduction-band bottom it is so large that the named shells are a poor description. Most metals' empty p shells aren't projected on, so their neighbours' counts and shares take in part of that weight."]}, "run_times": {"this_property": ["Our DFT code, r²SCAN+U single point with density of states (10 atoms, 5×5×5 k-mesh, 11×11×11 k-mesh for the density of states, spin-polarised): 23 s on 16 vCPUs (Intel Xeon)."]}}